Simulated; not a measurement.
{"formula": "Sr2Pt3Ge", "space_group": "R-3m", "property": "optical response and colour of a metal", "method": {"name": "r²SCAN", "program": "dft", "known_error": "In our tests on 21 metals, its reflectance near 633 nm missed the measured one by 4 percentage points in the median, but by 19 to 28 in copper, TiN and AuAl₂, and in an earlier test by 38 in VN."}, "notes": ["The spectrum is that of independent particles, without local fields or spin–orbit coupling. The free electrons' damping isn't calculated, but taken as 0.1 eV. The transitions between bands are smeared by 0.1 eV, and their lifetimes, which would smooth peaks and dips, are left out.", "A reflectance is a flat surface's at normal incidence, and the colour is that of its mirror reflection in daylight. They and ε are means over polarisations. The film is free-standing and has that mean ε, and the sunlight is AM1.5G. The sphere is far smaller than the wavelength, and a value for a range is a mean over photon energy.", "The lowest plasmon is taken as the first energy at which ε₁ rises through zero with an ε₂ under 2, or under 5 if that zero is sharp. The strongest peak of energy loss can lie far higher. Over 8 eV ε₁ often grazes zero, so the plasmon can be many eV wide, and another zero could have counted. Its energy hasn't been tested against measurement."], "structure": {"cell": {"a": 5.7, "c": 12.783}, "sites": [["Sr", "6c", 0, 0, 0.376], ["Pt", "9d", 0.5, 0, 0.5], ["Ge", "3a", 0, 0, 0]], "relaxed_in": "r²SCAN", "starting_structure": "a calculated one from the Alexandria database"}, "values": {"unscreened_plasma_energy_of_free_electrons_eV": 5.29, "least_unscreened_plasma_energy_over_polarisations_eV": 4.3, "polarisation_of_plasmon_and_onset": "along c", "lowest_plasmon_eV": 12.67, "interband_onset_eV": null, "reflectance_percent": {"450 nm": 51, "550 nm": 59, "633 nm": 65, "650 nm": 65}, "permittivity_at_633_nm": {"ε1": -8.4, "ε2": 14}, "interband_ε2": {"0.5 eV": 76, "0.75 eV": 50, "1 eV": 34, "1.25 eV": 26, "1.5 eV": 16, "2 eV": 13, "3 eV": 8.5, "5 eV": 5.4}, "plasmonic_quality_−ε1/ε2_at_633_nm": 0.61, "colour_CIELAB": {"L*": 82, "a*": 1, "b*": 8, "C*": 8}, "sunlight_absorbed_by_an_opaque_piece_percent": 34, "daylight_through_a_10_nm_film_percent": 35, "width_of_hyperbolic_range_eV": 0.0, "absorption_of_a_small_sphere_in_water_um2_per_um3": {"400 to 700 nm": 25, "700 to 1350 nm": 4.7}, "mean_interband_ε2_from_800_to_2500_nm": 38}, "ground_state": {"method": "r²SCAN", "program": "dft", "energy_above_hull_meV_per_atom": 97, "magnetic_order": "none"}, "notes_on_the_results": {"notes": ["The free electrons' plasma energy is 5.29 eV (4.3 across c and 6.9 along c). The plasmon is given for light polarised along c, where the crystal conducts best. That polarisation's ε₁ first rises through zero at 4.20 eV, but with an ε₂ of 5.2 that is too damped to count as a plasmon. The lowest zero that is sharp, or has little loss, is the plasmon at 12.67 eV.", "Up to 8 eV, the mean ε₂ of the transitions between bands has a local peak of 76 at 0.5 eV. For light polarised along c, the ε₂ of the transitions between bands is already over 1 at 0.3 eV, the lowest energy that is looked at, so no onset is given. A clear window, in which it stays under 1 just above the plasmon, is looked for only where the plasmon lies under 5 eV.", "At 633 nm, by axis, ε is −5.0 + 17i across c and −15 + 8.3i along c. Depending on the polarisation, it reflects 57% across c and 80% along c, a contrast of 23 points.", "The absorption of a small sphere of it in water has no strong, clear peak between 0.5 and 5 eV, but rises to 63 μm² per μm³ by 5 eV. The sphere's plasmon needs ε₁ near −3.5 and a small ε₂.", "From 7.37 eV to 7.98 eV, ε₁ is negative for one polarisation and positive for another, and that is the widest of several such stretches. But to count as hyperbolic it has to be larger in size than ε₂ in both, and no such range is 0.05 eV wide. Within that stretch it comes nearest at 7.72 eV, where ε is 0.77 + 4.6i across c and −1.5 + 4.6i along c."]}, "run_times": {"this_property": ["r²SCAN single point with independent-particle optics (6 atoms, 8×8×8 k-mesh, 105 bands, k·p interpolation between the k-points): 68 s on 4 vCPUs (AMD EPYC)."]}}